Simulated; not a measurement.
{"formula": "C12H16CaK2N12O16", "space_group": "C2/m", "property": "surface energy and band edges", "of": {"face": "(2 2 -1)", "termination": "HO (out of HON), with H (out of C2H2ON) at 0.27 Å, CN (out of CHN) at 0.56 Å, HO2 at 1.03 Å, half a plane of K2C2 at 1.16 Å, HON at 1.42 Å, H (out of CHN) at 1.76 Å, C2HON (out of C2H2ON) at 2.02 Å, N (out of HON) at 2.25 Å and CHON at 2.56 Å beneath it as cut"}, "method": {"name": "r²SCAN+rVV10 on a slab, with HSE06 for the band edges that are marked so", "program": "dft", "known_error": "In our tests on ten faces, ionisation energies were on average 0.4 eV off in HSE06 and 0.8 in r²SCAN, and up to 1.1 and 1.7 too low (MgO), and seven faces' affinities 0.3 and 0.4 eV off on average, and up to 0.9 and 1.2; the surface energy is untested."}, "notes": ["The band edges are the crystal's own, and leave out the face's states in the gap.", "The cut isn't flat, but goes round some atoms.", "The slab is bare and stoichiometric. A learned potential (PET-OMat) chose its cut and starting positions, from which r²SCAN+rVV10 relaxed it, with its middle held. A reconstruction may have been missed.", "The remaining notes are on the crystal's structure and ground state.", "The gap in r²SCAN+rVV10 is typically 20 to 30% too narrow, by our tests."], "values": {"surface_energy_J_per_m2": 0.28, "ionisation_energy_eV": 6.69, "electron_affinity_eV": 1.63, "ionisation_energy_hse06_eV": 7.43, "electron_affinity_hse06_eV": 1.22, "gap_at_face_eV": 4.89, "filled_surface_states_above_valence_top_eV": 0.18, "tensile_surface_stress_averaged_over_directions_N_per_m": 0.2, "outer_atoms_move_out_from_slab_middle_A": {"O": -0.27, "H": 0.08}}, "structure": {"cell": {"a": 10.487, "b": 16.267, "c": 6.841, "beta": 97.97}, "sites": [["K", "4i", 0.3602, 0, 0.2213], ["Ca", "2a", 0, 0, 0], ["C", "4g", 0, 0.3208, 0], ["C", "4h", 0, 0.3141, 0.5], ["C", "8j", 0.1024, 0.1832, 0.5909], ["C", "8j", 0.1032, 0.1901, 0.0906], ["O", "4g", 0, 0.3962, 0], ["O", "4h", 0, 0.3894, 0.5], ["O", "4i", 0.1058, 0, 0.3318], ["O", "4i", 0.1923, 0, 0.8579], ["O", "8j", 0.1997, 0.1476, 0.676], ["O", "8j", 0.1999, 0.1538, 0.1748], ["N", "4g", 0, 0.1489, 0], ["N", "4h", 0, 0.1414, 0.5], ["N", "8j", 0.1009, 0.2681, 0.59], ["N", "8j", 0.1005, 0.2751, 0.0911], ["H", "8j", 0.0753, 0.0482, 0.398], ["H", "8j", 0.1787, 0.2986, 0.6681], ["H", "8j", 0.1776, 0.306, 0.1687], ["H", "8j", 0.2018, 0.0487, 0.7766]], "relaxed_in": "r²SCAN+rVV10", "starting_structure": "a measured one from the Crystallography Open Database", "slab": {"atoms": 295, "thickness_A": 19.4, "surface_cell": {"a": 9.68, "b": 16.04, "gamma": 73.1}}}, "ground_state": {"method": "r²SCAN+rVV10", "program": "dft", "energy_above_hull_meV_per_atom": 6, "magnetic_order": "none"}, "notes_on_the_results": {"notes": ["The cut breaks 4.0 K–O (2.81 to 2.87 Å) bonds per nm², besides 4.0 H···O (1.72 to 1.75 Å) and 1.3 H···N (1.89 Å) hydrogen bonds, for the two new faces together."]}, "run_times": {"this_property": ["The learned potential PET-OMat, first guess at the structure, which DFT may not use (59 atoms): 26 s on 4 vCPUs (AMD EPYC).", "The learned potential PET-OMat, screening and relaxations of candidate slabs, 5 runs: from 8 s (at most 128 atoms) to 21 min (at most 200 atoms, 8 faces) on 16 vCPUs (AMD EPYC), summing to 46 min.", "r²SCAN+rVV10 relaxation in a fixed cell, 6 runs (cell with vacuum): from 69 s (118 atoms, 4 k-points, 10 steps) to 5.2 min (295 atoms, 2 k-points, 10 steps) on 16 vCPUs (Intel Xeon), summing to 15 min.", "r²SCAN+rVV10 single point, 12 runs: from 10 s (59 atoms, 3×3×3 k-mesh) to 4.5 min (295 atoms, 6 k-points, cell with vacuum) on 16 vCPUs (Intel Xeon), summing to 13 min.", "r²SCAN+rVV10 single point with band energies, 5 runs: from 7 s (59 atoms, 12 k-points, bands at 1 k-point) to 8.1 min (295 atoms, 6 k-points, bands at 14 k-points, cell with vacuum) on 16 vCPUs (Intel Xeon), summing to 12 min.", "HSE06 single point with band energies (59 atoms, 12 k-points, bands at 3 k-points): 68 s on 16 vCPUs (Intel Xeon).", "HSE06 single point, 3 runs (cell with vacuum): from 91 s (118 atoms, 4 k-points) to 5.8 min (177 atoms, 2 k-points) on 16 vCPUs (Intel Xeon), summing to 11 min.", "Together these used 26 vCPU-hours.", "These runs were for 3 cuts of its faces together."]}}